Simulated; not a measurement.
{"series": "Selective deposition: each inhibitor on α-cristobalite SiO₂(101) with 4.9 Si–H per nm²", "what_changes": "the inhibitor", "about": "These values are gathered from the members' own records, and the series may have further members that aren't given here. A pair of members is compared in the methods that have both. The methods disagree on it if two put it in opposite orders, each by more than any stated margin, and it's otherwise too close to tell if one is within that margin. Signs are counted likewise. A percentage is null where the mean size is within the margin. Agreement between methods doesn't show that they're right.", "quantities": [{"quantity": "the whole molecule's adsorption energy, in eV", "methods_and_checks": ["Plane-wave PAW DFT on slabs in the DFT code. Learned potentials proposed the structures, r²SCAN+rVV10 converged them, and any other method is a single point on those. Energies have no zero-point terms. The fastest of the searched reactions is taken for each member, by transition-state theory at 250 °C and 10 Pa, so its sort can change along the series. No rate can exceed the gas's collisions with a site. A star marks what is bound to the surface, and an amorphous face is one small patch, whose sites may not be typical. A product can fall back until its by-product leaves, or until a further step uses it up, which is assumed to take a second. An H atom that splits off an arriving molecule on a metal is assumed not to return. This method's transition states missed our check against measurements: r²SCAN+rVV10 put 18 of 19, mostly of small molecules on silicon and metals, lower against the gas than experiments do, and was off by 0.38 eV on average (76% of their mean size, or 3.7 decades in a rate at 250 °C), and rev-vdW-DF2 by 0.30 eV (59%). A second check judged r²SCAN+rVV10's mean errors by pass marks that we fixed beforehand. Its measurements are mostly of small molecules, and its desorptions mostly of weakly bound ones, near 200 K. The 55 free-energy barriers to desorption from metals were 22% off, mostly too high, which passes, but is no better than guessing one value for all (rev-vdW-DF2 was 30% off, mostly too low, and misses). Without Au and Ag r²SCAN+rVV10's error is 32%, which would miss. The 31 on bare oxides and graphite were 18% off, which passes (rev-vdW-DF2 was 29% off, and misses). The 20 prefactors of desorption were 1.5 decades off, mostly too high, which only just passes, but is no better than guessing one value for all. The 16 free-energy barriers to a first reaction on metals were 26% off, mostly too low, which misses (rev-vdW-DF2 was 26% off, mostly too low, and misses). The 14 free-energy barriers to a layer's decomposition on metals were 51% off, mostly too high, which misses, and is no better than guessing one value for all (rev-vdW-DF2 was 50% off, and misses). The worst was four times too high, in a perfect layer that left its fragments no free site, and 3 more layers gave no value. The 10 chances that a precursor reacts at a collision were 4.2 decades off, too high in 8, which misses, and is no better than guessing one value for all (rev-vdW-DF2 was 4.0 decades off, too high in 8, and misses). About half of those references are our estimates from the dose that saturates a face, whereas the calculation is for its best site. The 12 chances that H₂ or CH₄ reacts at a collision with a metal were 1.6 decades off, too high in 12, which passes (rev-vdW-DF2 was 1.0 decades off, too high in 10, and passes). The 43 full layers' densities were 27% off, which misses. On metals the outcome was right for 42 of 43 molecules that react on heating, and 18 of 27 that leave whole, which misses. Another 5 of its slowest cases hadn't ended. No rate was checked for a precursor of Mo, Ru or Hf, on a native oxide, or for any precursor on a layer. These are calculated steps on ideal slabs, and no forecast of whether or where a film grows, even where the methods agree. A rule that we built on such steps called 22 of 50 published cases of selective deposition rightly (44%), where always saying “no selectivity” gets 25."], "members": [{"member": "BuSH [butanethiol]", "r²SCAN+rVV10": -0.42, "rev-vdW-DF2": -0.37, "optB88-vdW": -0.56, "HSE06-D3(BJ)": -0.5, "ωB97M-V": -0.47}, {"member": "SiMe₃(NMe₂) [(dimethylamino)trimethylsilane]", "r²SCAN+rVV10": -0.43, "rev-vdW-DF2": -0.38, "optB88-vdW": -0.58, "HSE06-D3(BJ)": -0.52, "ωB97M-V": -0.49}, {"member": "aniline", "r²SCAN+rVV10": -0.46, "rev-vdW-DF2": -0.42, "optB88-vdW": -0.58, "HSE06-D3(BJ)": -0.55, "ωB97M-V": -0.51}], "agreement": {"margin": 0.03, "all methods": {"on_each_member's_sign": {"agree": 3, "disagree": 0}, "on_each_pair's_order": {"agree": 0, "disagree": 0, "too_close_to_tell": 3}}, "rev-vdW-DF2 against r²SCAN+rVV10": {"on_each_member's_sign": {"agree": 3, "disagree": 0}, "on_each_pair's_order": {"agree": 1, "disagree": 0, "too_close_to_tell": 2}, "mean_difference": 0.0467, "mean_absolute_difference_as_percent_of_the_mean_size": 10.7, "mean_absolute_difference_in_changes_between_members_as_percent_of_their_mean_size": null}, "optB88-vdW against r²SCAN+rVV10": {"on_each_member's_sign": {"agree": 3, "disagree": 0}, "on_each_pair's_order": {"agree": 0, "disagree": 0, "too_close_to_tell": 3}, "mean_difference": -0.137, "mean_absolute_difference_as_percent_of_the_mean_size": 31.3, "mean_absolute_difference_in_changes_between_members_as_percent_of_their_mean_size": null}, "HSE06-D3(BJ) against r²SCAN+rVV10": {"on_each_member's_sign": {"agree": 3, "disagree": 0}, "on_each_pair's_order": {"agree": 1, "disagree": 0, "too_close_to_tell": 2}, "mean_difference": -0.0867, "mean_absolute_difference_as_percent_of_the_mean_size": 19.8, "mean_absolute_difference_in_changes_between_members_as_percent_of_their_mean_size": null}, "ωB97M-V against r²SCAN+rVV10": {"on_each_member's_sign": {"agree": 3, "disagree": 0}, "on_each_pair's_order": {"agree": 1, "disagree": 0, "too_close_to_tell": 2}, "mean_difference": -0.0533, "mean_absolute_difference_as_percent_of_the_mean_size": 12.2, "mean_absolute_difference_in_changes_between_members_as_percent_of_their_mean_size": null}}}, {"quantity": "the energy of the fastest reaction's top, from the reactants, in eV", "methods_and_checks": ["Plane-wave PAW DFT on slabs in the DFT code. Learned potentials proposed the structures, r²SCAN+rVV10 converged them, and any other method is a single point on those. Energies have no zero-point terms. The fastest of the searched reactions is taken for each member, by transition-state theory at 250 °C and 10 Pa, so its sort can change along the series. No rate can exceed the gas's collisions with a site. A star marks what is bound to the surface, and an amorphous face is one small patch, whose sites may not be typical. A product can fall back until its by-product leaves, or until a further step uses it up, which is assumed to take a second. An H atom that splits off an arriving molecule on a metal is assumed not to return. This method's transition states missed our check against measurements: r²SCAN+rVV10 put 18 of 19, mostly of small molecules on silicon and metals, lower against the gas than experiments do, and was off by 0.38 eV on average (76% of their mean size, or 3.7 decades in a rate at 250 °C), and rev-vdW-DF2 by 0.30 eV (59%). A second check judged r²SCAN+rVV10's mean errors by pass marks that we fixed beforehand. Its measurements are mostly of small molecules, and its desorptions mostly of weakly bound ones, near 200 K. The 55 free-energy barriers to desorption from metals were 22% off, mostly too high, which passes, but is no better than guessing one value for all (rev-vdW-DF2 was 30% off, mostly too low, and misses). Without Au and Ag r²SCAN+rVV10's error is 32%, which would miss. The 31 on bare oxides and graphite were 18% off, which passes (rev-vdW-DF2 was 29% off, and misses). The 20 prefactors of desorption were 1.5 decades off, mostly too high, which only just passes, but is no better than guessing one value for all. The 16 free-energy barriers to a first reaction on metals were 26% off, mostly too low, which misses (rev-vdW-DF2 was 26% off, mostly too low, and misses). The 14 free-energy barriers to a layer's decomposition on metals were 51% off, mostly too high, which misses, and is no better than guessing one value for all (rev-vdW-DF2 was 50% off, and misses). The worst was four times too high, in a perfect layer that left its fragments no free site, and 3 more layers gave no value. The 10 chances that a precursor reacts at a collision were 4.2 decades off, too high in 8, which misses, and is no better than guessing one value for all (rev-vdW-DF2 was 4.0 decades off, too high in 8, and misses). About half of those references are our estimates from the dose that saturates a face, whereas the calculation is for its best site. The 12 chances that H₂ or CH₄ reacts at a collision with a metal were 1.6 decades off, too high in 12, which passes (rev-vdW-DF2 was 1.0 decades off, too high in 10, and passes). The 43 full layers' densities were 27% off, which misses. On metals the outcome was right for 42 of 43 molecules that react on heating, and 18 of 27 that leave whole, which misses. Another 5 of its slowest cases hadn't ended. No rate was checked for a precursor of Mo, Ru or Hf, on a native oxide, or for any precursor on a layer. These are calculated steps on ideal slabs, and no forecast of whether or where a film grows, even where the methods agree. A rule that we built on such steps called 22 of 50 published cases of selective deposition rightly (44%), where always saying “no selectivity” gets 25."], "members": [{"member": "BuSH [butanethiol]", "note": "Si–H* + BuSH → Si–SBu* + H₂.", "r²SCAN+rVV10": 1.53, "rev-vdW-DF2": 1.54, "optB88-vdW": 1.46, "HSE06-D3(BJ)": 1.53, "ωB97M-V": 1.78}, {"member": "SiMe₃(NMe₂) [(dimethylamino)trimethylsilane]", "note": "Si–H* + SiMe₃(NMe₂) → Si–NMe₂* + SiHMe₃.", "r²SCAN+rVV10": 0.98, "rev-vdW-DF2": 1.08, "optB88-vdW": 0.92, "HSE06-D3(BJ)": 0.91, "ωB97M-V": 1.0}, {"member": "aniline", "note": "Si–H* + aniline → Si–NHPh* + H₂.", "r²SCAN+rVV10": 1.42, "rev-vdW-DF2": 1.47, "optB88-vdW": 1.37, "HSE06-D3(BJ)": 1.39, "ωB97M-V": 1.51}], "agreement": {"margin": 0.03, "all methods": {"on_each_member's_sign": {"agree": 3, "disagree": 0}, "on_each_pair's_order": {"agree": 3, "disagree": 0}}, "rev-vdW-DF2 against r²SCAN+rVV10": {"on_each_member's_sign": {"agree": 3, "disagree": 0}, "on_each_pair's_order": {"agree": 3, "disagree": 0}, "mean_difference": 0.0533, "mean_absolute_difference_as_percent_of_the_mean_size": 4.1, "mean_absolute_difference_in_changes_between_members_as_percent_of_their_mean_size": 16.4}, "optB88-vdW against r²SCAN+rVV10": {"on_each_member's_sign": {"agree": 3, "disagree": 0}, "on_each_pair's_order": {"agree": 3, "disagree": 0}, "mean_difference": -0.06, "mean_absolute_difference_as_percent_of_the_mean_size": 4.6, "mean_absolute_difference_in_changes_between_members_as_percent_of_their_mean_size": 3.6}, "HSE06-D3(BJ) against r²SCAN+rVV10": {"on_each_member's_sign": {"agree": 3, "disagree": 0}, "on_each_pair's_order": {"agree": 3, "disagree": 0}, "mean_difference": -0.0333, "mean_absolute_difference_as_percent_of_the_mean_size": 2.5, "mean_absolute_difference_in_changes_between_members_as_percent_of_their_mean_size": 12.7}, "ωB97M-V against r²SCAN+rVV10": {"on_each_member's_sign": {"agree": 3, "disagree": 0}, "on_each_pair's_order": {"agree": 3, "disagree": 0}, "mean_difference": 0.12, "mean_absolute_difference_as_percent_of_the_mean_size": 9.2, "mean_absolute_difference_in_changes_between_members_as_percent_of_their_mean_size": 41.8}}}, {"quantity": "the fastest reaction's barrier from the bound molecule, in eV", "methods_and_checks": ["Plane-wave PAW DFT on slabs in the DFT code. Learned potentials proposed the structures, r²SCAN+rVV10 converged them, and any other method is a single point on those. Energies have no zero-point terms. The fastest of the searched reactions is taken for each member, by transition-state theory at 250 °C and 10 Pa, so its sort can change along the series. No rate can exceed the gas's collisions with a site. A star marks what is bound to the surface, and an amorphous face is one small patch, whose sites may not be typical. A product can fall back until its by-product leaves, or until a further step uses it up, which is assumed to take a second. An H atom that splits off an arriving molecule on a metal is assumed not to return. This method's transition states missed our check against measurements: r²SCAN+rVV10 put 18 of 19, mostly of small molecules on silicon and metals, lower against the gas than experiments do, and was off by 0.38 eV on average (76% of their mean size, or 3.7 decades in a rate at 250 °C), and rev-vdW-DF2 by 0.30 eV (59%). A second check judged r²SCAN+rVV10's mean errors by pass marks that we fixed beforehand. Its measurements are mostly of small molecules, and its desorptions mostly of weakly bound ones, near 200 K. The 55 free-energy barriers to desorption from metals were 22% off, mostly too high, which passes, but is no better than guessing one value for all (rev-vdW-DF2 was 30% off, mostly too low, and misses). Without Au and Ag r²SCAN+rVV10's error is 32%, which would miss. The 31 on bare oxides and graphite were 18% off, which passes (rev-vdW-DF2 was 29% off, and misses). The 20 prefactors of desorption were 1.5 decades off, mostly too high, which only just passes, but is no better than guessing one value for all. The 16 free-energy barriers to a first reaction on metals were 26% off, mostly too low, which misses (rev-vdW-DF2 was 26% off, mostly too low, and misses). The 14 free-energy barriers to a layer's decomposition on metals were 51% off, mostly too high, which misses, and is no better than guessing one value for all (rev-vdW-DF2 was 50% off, and misses). The worst was four times too high, in a perfect layer that left its fragments no free site, and 3 more layers gave no value. The 10 chances that a precursor reacts at a collision were 4.2 decades off, too high in 8, which misses, and is no better than guessing one value for all (rev-vdW-DF2 was 4.0 decades off, too high in 8, and misses). About half of those references are our estimates from the dose that saturates a face, whereas the calculation is for its best site. The 12 chances that H₂ or CH₄ reacts at a collision with a metal were 1.6 decades off, too high in 12, which passes (rev-vdW-DF2 was 1.0 decades off, too high in 10, and passes). The 43 full layers' densities were 27% off, which misses. On metals the outcome was right for 42 of 43 molecules that react on heating, and 18 of 27 that leave whole, which misses. Another 5 of its slowest cases hadn't ended. No rate was checked for a precursor of Mo, Ru or Hf, on a native oxide, or for any precursor on a layer. These are calculated steps on ideal slabs, and no forecast of whether or where a film grows, even where the methods agree. A rule that we built on such steps called 22 of 50 published cases of selective deposition rightly (44%), where always saying “no selectivity” gets 25."], "members": [{"member": "BuSH [butanethiol]", "note": "Si–H* + BuSH → Si–SBu* + H₂.", "r²SCAN+rVV10": 1.95, "rev-vdW-DF2": 1.92, "optB88-vdW": 2.02, "HSE06-D3(BJ)": 2.02, "ωB97M-V": 2.25}, {"member": "SiMe₃(NMe₂) [(dimethylamino)trimethylsilane]", "note": "Si–H* + SiMe₃(NMe₂) → Si–NMe₂* + SiHMe₃.", "r²SCAN+rVV10": 1.41, "rev-vdW-DF2": 1.46, "optB88-vdW": 1.5, "HSE06-D3(BJ)": 1.44, "ωB97M-V": 1.49}, {"member": "aniline", "note": "Si–H* + aniline → Si–NHPh* + H₂.", "r²SCAN+rVV10": 1.87, "rev-vdW-DF2": 1.89, "optB88-vdW": 1.95, "HSE06-D3(BJ)": 1.94, "ωB97M-V": 2.02}], "agreement": {"margin": 0.03, "all methods": {"on_each_member's_sign": {"agree": 3, "disagree": 0}, "on_each_pair's_order": {"agree": 2, "disagree": 0, "too_close_to_tell": 1}}, "rev-vdW-DF2 against r²SCAN+rVV10": {"on_each_member's_sign": {"agree": 3, "disagree": 0}, "on_each_pair's_order": {"agree": 2, "disagree": 0, "too_close_to_tell": 1}, "mean_difference": 0.0133, "mean_absolute_difference_as_percent_of_the_mean_size": 1.9, "mean_absolute_difference_in_changes_between_members_as_percent_of_their_mean_size": 14.8}, "optB88-vdW against r²SCAN+rVV10": {"on_each_member's_sign": {"agree": 3, "disagree": 0}, "on_each_pair's_order": {"agree": 3, "disagree": 0}, "mean_difference": 0.08, "mean_absolute_difference_as_percent_of_the_mean_size": 4.6, "mean_absolute_difference_in_changes_between_members_as_percent_of_their_mean_size": 3.7}, "HSE06-D3(BJ) against r²SCAN+rVV10": {"on_each_member's_sign": {"agree": 3, "disagree": 0}, "on_each_pair's_order": {"agree": 3, "disagree": 0}, "mean_difference": 0.0567, "mean_absolute_difference_as_percent_of_the_mean_size": 3.3, "mean_absolute_difference_in_changes_between_members_as_percent_of_their_mean_size": 7.4}, "ωB97M-V against r²SCAN+rVV10": {"on_each_member's_sign": {"agree": 3, "disagree": 0}, "on_each_pair's_order": {"agree": 3, "disagree": 0}, "mean_difference": 0.177, "mean_absolute_difference_as_percent_of_the_mean_size": 10.1, "mean_absolute_difference_in_changes_between_members_as_percent_of_their_mean_size": 40.7}}}, {"quantity": "the fastest reaction's effective free-energy barrier G at 250 °C and 10 Pa, in eV, such that its rate for a site is (kT/h) exp(−G/kT)", "methods_and_checks": ["Plane-wave PAW DFT on slabs in the DFT code. Learned potentials proposed the structures, r²SCAN+rVV10 converged them, and any other method is a single point on those. Energies have no zero-point terms. The fastest of the searched reactions is taken for each member, by transition-state theory at 250 °C and 10 Pa, so its sort can change along the series. No rate can exceed the gas's collisions with a site. A star marks what is bound to the surface, and an amorphous face is one small patch, whose sites may not be typical. A product can fall back until its by-product leaves, or until a further step uses it up, which is assumed to take a second. An H atom that splits off an arriving molecule on a metal is assumed not to return. This method's transition states missed our check against measurements: r²SCAN+rVV10 put 18 of 19, mostly of small molecules on silicon and metals, lower against the gas than experiments do, and was off by 0.38 eV on average (76% of their mean size, or 3.7 decades in a rate at 250 °C), and rev-vdW-DF2 by 0.30 eV (59%). A second check judged r²SCAN+rVV10's mean errors by pass marks that we fixed beforehand. Its measurements are mostly of small molecules, and its desorptions mostly of weakly bound ones, near 200 K. The 55 free-energy barriers to desorption from metals were 22% off, mostly too high, which passes, but is no better than guessing one value for all (rev-vdW-DF2 was 30% off, mostly too low, and misses). Without Au and Ag r²SCAN+rVV10's error is 32%, which would miss. The 31 on bare oxides and graphite were 18% off, which passes (rev-vdW-DF2 was 29% off, and misses). The 20 prefactors of desorption were 1.5 decades off, mostly too high, which only just passes, but is no better than guessing one value for all. The 16 free-energy barriers to a first reaction on metals were 26% off, mostly too low, which misses (rev-vdW-DF2 was 26% off, mostly too low, and misses). The 14 free-energy barriers to a layer's decomposition on metals were 51% off, mostly too high, which misses, and is no better than guessing one value for all (rev-vdW-DF2 was 50% off, and misses). The worst was four times too high, in a perfect layer that left its fragments no free site, and 3 more layers gave no value. The 10 chances that a precursor reacts at a collision were 4.2 decades off, too high in 8, which misses, and is no better than guessing one value for all (rev-vdW-DF2 was 4.0 decades off, too high in 8, and misses). About half of those references are our estimates from the dose that saturates a face, whereas the calculation is for its best site. The 12 chances that H₂ or CH₄ reacts at a collision with a metal were 1.6 decades off, too high in 12, which passes (rev-vdW-DF2 was 1.0 decades off, too high in 10, and passes). The 43 full layers' densities were 27% off, which misses. On metals the outcome was right for 42 of 43 molecules that react on heating, and 18 of 27 that leave whole, which misses. Another 5 of its slowest cases hadn't ended. No rate was checked for a precursor of Mo, Ru or Hf, on a native oxide, or for any precursor on a layer. These are calculated steps on ideal slabs, and no forecast of whether or where a film grows, even where the methods agree. A rule that we built on such steps called 22 of 50 published cases of selective deposition rightly (44%), where always saying “no selectivity” gets 25."], "members": [{"member": "BuSH [butanethiol]", "note": "Si–H* + BuSH → Si–SBu* + H₂. In r²SCAN+rVV10 that rate is 10^-15.6 s⁻¹.", "r²SCAN+rVV10": 2.97, "rev-vdW-DF2": 2.98, "optB88-vdW": 2.9, "HSE06-D3(BJ)": 2.97, "ωB97M-V": 3.22}, {"member": "SiMe₃(NMe₂) [(dimethylamino)trimethylsilane]", "note": "Si–H* + SiMe₃(NMe₂) → Si–NMe₂* + SiHMe₃. In r²SCAN+rVV10 that rate is 10^-13.3 s⁻¹.", "r²SCAN+rVV10": 2.73, "rev-vdW-DF2": 2.83, "optB88-vdW": 2.67, "HSE06-D3(BJ)": 2.66, "ωB97M-V": 2.75}, {"member": "aniline", "note": "Si–H* + aniline → Si–NHPh* + H₂. In r²SCAN+rVV10 that rate is 10^-13.7 s⁻¹.", "r²SCAN+rVV10": 2.78, "rev-vdW-DF2": 2.83, "optB88-vdW": 2.73, "HSE06-D3(BJ)": 2.75, "ωB97M-V": 2.87}], "agreement": {"margin": 0.05, "all methods": {"on_each_member's_sign": {"agree": 3, "disagree": 0}, "on_each_pair's_order": {"agree": 2, "disagree": 0, "too_close_to_tell": 1}}, "rev-vdW-DF2 against r²SCAN+rVV10": {"on_each_member's_sign": {"agree": 3, "disagree": 0}, "on_each_pair's_order": {"agree": 2, "disagree": 0, "too_close_to_tell": 1}, "mean_difference": 0.0533, "mean_absolute_difference_as_percent_of_the_mean_size": 1.9, "mean_absolute_difference_in_changes_between_members_as_percent_of_their_mean_size": 37.5}, "optB88-vdW against r²SCAN+rVV10": {"on_each_member's_sign": {"agree": 3, "disagree": 0}, "on_each_pair's_order": {"agree": 2, "disagree": 0, "too_close_to_tell": 1}, "mean_difference": -0.06, "mean_absolute_difference_as_percent_of_the_mean_size": 2.1, "mean_absolute_difference_in_changes_between_members_as_percent_of_their_mean_size": 8.3}, "HSE06-D3(BJ) against r²SCAN+rVV10": {"on_each_member's_sign": {"agree": 3, "disagree": 0}, "on_each_pair's_order": {"agree": 2, "disagree": 0, "too_close_to_tell": 1}, "mean_difference": -0.0333, "mean_absolute_difference_as_percent_of_the_mean_size": 1.2, "mean_absolute_difference_in_changes_between_members_as_percent_of_their_mean_size": 29.2}, "ωB97M-V against r²SCAN+rVV10": {"on_each_member's_sign": {"agree": 3, "disagree": 0}, "on_each_pair's_order": {"agree": 2, "disagree": 0, "too_close_to_tell": 1}, "mean_difference": 0.12, "mean_absolute_difference_as_percent_of_the_mean_size": 4.2, "mean_absolute_difference_in_changes_between_members_as_percent_of_their_mean_size": 95.8}}}]}